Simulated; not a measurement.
{"property": "hyperfine couplings of a paramagnetic defect, as ESR and ENDOR would see them", "host": "SiGe, ordered as zinc blende (the real alloy is random)", "formula": "SiGe", "defect": "Ag on a site of Si", "symbol": "Ag_Si", "charge": 1, "spin_S": "1", "method": "Every coupling is calculated by DFT, and not measured, in the plane-wave PAW program VASP 6.6.1 (a patched build), with the tensors as in Szász, Hornos, Marsman and Gali (Phys. Rev. B 88, 075202). Each is under its method's name: the screened hybrid HSE06; DD-PBE0, an unscreened hybrid with a share of 1/ε∞ = 0.081 of exact exchange (with ε∞ from HSE06 in our DFT code); the meta-GGA r²SCAN; or the GGA PBEsol. With less exact exchange a trapped carrier tends to spread further. The cell has 216 sites, on r²SCAN's lattice from our DFT code, with the Γ point alone, a cutoff of 400 eV and the PAW files Ag_sv_GW, Ge_GW and Si_GW. The starting structure and the spin came from an earlier search over sites, shapes and spins, in r²SCAN and HSE06 in our DFT code. That state was first relaxed more tightly in HSE06 in that program. HSE06 relaxed it at that spin, aiming at forces under 0.05 eV/Å. Each method was then made self-consistent at that one structure and spin, from HSE06's orbitals. To show the one k-point's error, which is probably smaller in the hybrids, PBEsol was also run on a 2×2×2 Monkhorst–Pack mesh. The contact term includes VASP's perturbative term for the core's polarisation at Ag, which VASP finds with a GGA's potential in every method. It leaves out the frozen core's polarisation at Ge and Si. No quadrupole coupling is given for Ge, as the field gradient there depends too much on the PAW file or on spin–orbit coupling. No zero-field splitting is given, since this method can't give one for spins on heavier atoms or on separate anions. The calculation is scalar-relativistic, with no spin–orbit coupling, and so has no g shift and no orbital term. It has no vibrations either. Nuclear spins, moments and abundances are from EasySpin's table, after Stone (IAEA INDC(NDS)-0658 and 0650).", "lab_check": "For transition-metal guests' own nuclei, the method missed its check against 28 measured couplings: HSE06's median error in a coupling's size was 39%, with 8 within 30%. DD-PBE0's was 39%, r²SCAN's 51% and PBEsol's 48%. Even the 16 d³ and d⁵ ions of V to Fe, which have little orbital moment, were all too small in size in HSE06, by 30 to 57%. The 5 d⁷ and d⁸ ions of Co, Ni and Cu, whose orbital term is left out, were all too large, by 15 to 216%. For nuclei other than transition-metal guests' own, the method passed its check against 73 measured couplings of 45 centres: HSE06's median error in a coupling's size was 7%, with 65 within 30%. DD-PBE0's was 7%, r²SCAN's 10% and PBEsol's 19%. HSE06's median error in 16 measured quadrupole couplings' sizes was 8%, and 58 of 71 centres had the point group of their source's model. Signs weren't checked, and many of the measured values were read from abstracts or from others' tables. Another 8 measured centres have no finished calculation.", "known_error": "In tests in HSE06 on a few centres, the largest coupling of the atom with the most spin changed by up to 7% in a cell twice as large (5 centres, in SiC, AlN, Si₃N₄ and HfO₂), by up to 3% with a higher cutoff and finer grids (9 centres), and by under 1% when relaxed further (10). In the first two of those tests, weaker couplings changed by up to 11% and 6%. All of those were at the Γ point. For five more centres in smaller cells of InGaZnO₄, In₂O₃ and ZnO, three of them at a mean-value point, the higher cutoff and finer grids changed none by over 4%. In narrower gaps the spin reaches further, and the errors are larger: for Se⁺ in Si, in PBEsol, 512 sites on a mesh changed the nearest Si's coupling by about 20%, and a weaker one by over a factor of two. Each PAW file was tested on a few small radicals or free ions, against all-electron X2C in PySCF in the same functional, with the coupling's operator by our own code. Each isotope below has VASP's error in a for the worst test with s-like spin, and for the worst with pure p or d spin, whose a comes from polarisation alone, where there was such a test. Those errors are percentages of the all-electron HSE06 value, and a positive one lies on the side away from zero. With p or d spin, much of r²SCAN's and PBEsol's difference from HSE06 in a is this error in the core's treatment, so b and the atoms' spins compare the functionals more fairly. The field gradients weren't tested in that way. Quadrupole couplings of B, Zn, Ga, Ge and In may be somewhat off. Searching 47 defects again, with three times the random moves, found a state that was over 0.1 eV lower at 5 of their 154 stable charges (3%), all in oxides.", "definitions": "Couplings are for H = S·A·I, with the state's whole spin S, and include the sign of the isotope's magnetic moment. The isotropic part a is the contact term. The axial part b is half of the dipolar principal value of largest size, so an axial tensor has a + 2b along its axis and a − b across it. At g = 2, 28.0 MHz splits a line by 1 mT. Vzz is the electric field gradient's principal value of largest size, and η is |Vxx − Vyy|/|Vzz|. In the methods other than HSE06, b and Vzz are from the principal values whose axes lie nearest to HSE06's. An atom's spin is the net spin, in electrons, of all the space that is nearer to it than to any other atom, so a vacancy's is shared among its neighbours. The parts by angular momentum are those within its PAW sphere, which misses much of a diffuse orbital and can take in some of a neighbour's. Places are in Å from the defect's middle. They and the axes are in the Cartesian frame of the primitive cell below. A small v is a vacancy.", "notes": ["Another state, with S = 0, was relaxed too, and in HSE06 lies 0.12 eV above this one.", "In PBEsol on the mesh a level is partly filled, or a filled one lies above an empty one, so there the state isn't a gapped ground state at this spin.", "Spin lies in the d shell of Ag. Except in high-spin d⁵ and octahedral d³, the missing orbital term can change its couplings by up to a factor of three, or even their sign."], "structure_in_HSE06": {"in_words": "One Ag lies on a 4-fold site of Si, with 4 Ge at 2.52 to 2.55 Å.", "atoms_as_element_x_y_z_spin": ["Ag 0.00 0.00 0.00 0.28", "Ge 1.47 -1.47 1.42 0.29", "Ge -1.48 1.48 1.42 0.29", "Ge 1.43 1.44 -1.55 0.13", "Ge -1.44 -1.43 -1.55 0.13"]}, "spin_on_all_atoms_by_element": {"HSE06": {"Ag": 0.28, "Ge": 1.24, "Si": 0.48}, "DD-PBE0": {"Ag": 0.26, "Ge": 1.18, "Si": 0.57}, "r²SCAN": {"Ag": 0.27, "Ge": 1.22, "Si": 0.51}, "PBEsol": {"Ag": 0.23, "Ge": 1.14, "Si": 0.64}, "PBEsol on the mesh": {"Ag": 0.26, "Ge": 1.14, "Si": 0.6}}, "isotopes": {"¹⁰⁷Ag": {"I": "1/2", "γ/2π_MHz/T": -1.731, "natural_abundance_percent": 51.839, "tests_on_radicals": {"with pure d spin": {"all_electron_a_in_HSE06_MHz": 108, "VASP's_error_percent": {"HSE06": 2}}, "with s-like spin": {"all_electron_a_in_HSE06_MHz": -1759, "VASP's_error_percent": {"HSE06": 1, "r²SCAN": 1, "PBEsol": 0}}, "VASP's_error_in_b_in_HSE06_percent": 1}}, "⁷³Ge": {"I": "9/2", "γ/2π_MHz/T": -1.49, "Q_barn": -0.19, "natural_abundance_percent": 7.73, "tests_on_radicals": {"with s-like spin": {"all_electron_a_in_HSE06_MHz": -209, "VASP's_error_percent": {"HSE06": 1, "r²SCAN": -2, "PBEsol": 1}}, "with pure p spin": {"all_electron_a_in_HSE06_MHz": -60.2, "VASP's_error_percent": {"HSE06": -3, "r²SCAN": -14, "PBEsol": 0}}, "VASP's_error_in_b_in_HSE06_percent": 1}}, "²⁹Si": {"I": "1/2", "γ/2π_MHz/T": -8.465, "natural_abundance_percent": 4.6832, "tests_on_radicals": {"with s-like spin": {"all_electron_a_in_HSE06_MHz": -416, "VASP's_error_percent": {"HSE06": 1, "r²SCAN": -5, "PBEsol": 2}}, "with pure p spin": {"all_electron_a_in_HSE06_MHz": -145, "VASP's_error_percent": {"HSE06": 3, "r²SCAN": -15, "PBEsol": 8}}, "VASP's_error_in_b_in_HSE06_percent": -1}}}, "about_the_shells": "No symmetry was imposed on the runs. The approximate point group has those of the crystal's operations that keep the nearby atoms within 0.07 Å (0.2 Å in a flexible network, if its bonds match), and the main spins and their couplings within 15%, in HSE06 or on a mesh if one was run. Spins and tensors are averaged over it, since the supercell and its k-point often have less symmetry than the defect. Where they split like nuclei by more than that, the group found is too low. A shell is the nuclei of one element that lie about as far from the defect's middle and whose principal values match within about 5% of the largest, by symmetry or by chance. Its values are their mean, and its place, neighbours and axis are those of one of them. Only the defect's own atoms, those with the most spin and the most strongly coupled are given, and none that lies nearly as close to the defect's image in the next cell. The values are for one frozen structure, whose spin can be gathered on fewer atoms than ESR finds. A real centre that hops or tunnels between like distortions shows their average, and one on another of the host's sites may differ.", "approximate_point_group": "C2v", "shells": [{"nucleus": "¹⁰⁷Ag", "count": 1, "role": "the defect's own", "place_Å": "0.00 0.00 0.00", "from_the_nearest_atom_with_the_most_spin_Å": 2.52, "neighbours": "4 Ge at 2.52 to 2.55 Å", "spin_on_each_atom": {"HSE06": 0.284, "DD-PBE0": 0.257, "r²SCAN": 0.265, "PBEsol": 0.228, "PBEsol on the mesh": 0.263}, "spin_in_its_sphere_in_HSE06": {"s": -0.003, "p": 0.047, "d": 0.047}, "isotropic_a_MHz": {"HSE06": 16.4, "DD-PBE0": 9.84, "r²SCAN": 16.7, "PBEsol": 3.04, "PBEsol on the mesh": 4.4}, "core's_part_of_a_in_HSE06_MHz": 1.63, "axial_b_MHz": {"HSE06": 6.42, "DD-PBE0": 5.67, "r²SCAN": 5.73, "PBEsol": 5.0, "PBEsol on the mesh": 3.61}, "principal_values_in_HSE06_MHz": [29.2, 12.7, 7.19], "axis_of_b_in_HSE06": "0.71 0.71 0.00"}, {"nucleus": "⁷³Ge", "count": 2, "role": "the one with the most spin in HSE06", "place_Å": "-1.48 1.48 1.42", "neighbours": "3 Si at 2.38 to 2.39 Å and 1 Ag at 2.53 Å", "spin_on_each_atom": {"HSE06": 0.294, "DD-PBE0": 0.252, "r²SCAN": 0.267, "PBEsol": 0.214, "PBEsol on the mesh": 0.216}, "spin_in_its_sphere_in_HSE06": {"s": 0.016, "p": 0.159, "d": 0.003}, "isotropic_a_MHz": {"HSE06": -22.1, "DD-PBE0": -17.8, "r²SCAN": -19.7, "PBEsol": -15.7, "PBEsol on the mesh": -16.8}, "axial_b_MHz": {"HSE06": -8.2, "DD-PBE0": -6.88, "r²SCAN": -7.47, "PBEsol": -5.71, "PBEsol on the mesh": -5.79}, "principal_values_in_HSE06_MHz": [-38.5, -14.2, -13.6], "axis_of_b_in_HSE06": "-0.58 0.58 0.58"}, {"nucleus": "⁷³Ge", "count": 2, "caution": "Some of these results are doubtful; see the notes after them.", "place_Å": "1.43 1.44 -1.55", "from_the_nearest_atom_with_the_most_spin_Å": 4.16, "neighbours": "3 Si at 2.38 to 2.41 Å and 1 Ag at 2.55 Å", "spin_on_each_atom": {"HSE06": 0.125, "DD-PBE0": 0.106, "r²SCAN": 0.117, "PBEsol": 0.09, "PBEsol on the mesh": 0.125}, "spin_in_its_sphere_in_HSE06": {"s": 0.006, "p": 0.064, "d": 0.004}, "isotropic_a_MHz": {"HSE06": -7.42, "DD-PBE0": -5.52, "r²SCAN": -7.21, "PBEsol": -4.74, "PBEsol on the mesh": -9.03}, "axial_b_MHz": {"HSE06": -3.32, "DD-PBE0": -2.71, "r²SCAN": -3.11, "PBEsol": -2.17, "PBEsol on the mesh": -3.03}, "principal_values_in_HSE06_MHz": [-14.0, -4.26, -3.94], "axis_of_b_in_HSE06": "-0.49 -0.49 0.72", "notes_on_the_results": {"caution": ["Between the one k-point and the mesh, PBEsol differs by over a third in this shell's largest hyperfine coupling, so every method is rough there."]}}, {"nucleus": "²⁹Si", "count": 4, "place_Å": "2.79 -0.02 -2.84", "from_the_nearest_atom_with_the_most_spin_Å": 4.69, "neighbours": "4 Ge at 2.38 to 2.42 Å", "spin_on_each_atom": {"HSE06": 0.027, "DD-PBE0": 0.028, "r²SCAN": 0.027, "PBEsol": 0.027, "PBEsol on the mesh": 0.027}, "spin_in_its_sphere_in_HSE06": {"s": 0.001, "p": 0.009, "d": 0.002}, "isotropic_a_MHz": {"HSE06": -3.04, "DD-PBE0": -2.95, "r²SCAN": -5.02, "PBEsol": -3.33, "PBEsol on the mesh": -5.67}, "axial_b_MHz": {"HSE06": -1.8, "DD-PBE0": -1.72, "r²SCAN": -1.73, "PBEsol": -1.59, "PBEsol on the mesh": -1.36}, "principal_values_in_HSE06_MHz": [-6.63, -1.59, -0.89], "axis_of_b_in_HSE06": "-0.59 0.46 0.67"}, {"nucleus": "²⁹Si", "count": 2, "place_Å": "5.56 -5.56 -0.04", "from_the_nearest_atom_with_the_most_spin_Å": 5.96, "neighbours": "4 Ge at 2.40 Å", "spin_on_each_atom": {"HSE06": 0.017, "DD-PBE0": 0.018, "r²SCAN": 0.018, "PBEsol": 0.018, "PBEsol on the mesh": 0.019}, "spin_in_its_sphere_in_HSE06": {"s": 0.001, "p": 0.007, "d": 0.001}, "isotropic_a_MHz": {"HSE06": -3.73, "DD-PBE0": -3.81, "r²SCAN": -5.24, "PBEsol": -4.43, "PBEsol on the mesh": -6.84}, "axial_b_MHz": {"HSE06": -1.22, "DD-PBE0": -1.27, "r²SCAN": -1.28, "PBEsol": -1.28, "PBEsol on the mesh": -1.0}, "principal_values_in_HSE06_MHz": [-6.17, -2.57, -2.45], "axis_of_b_in_HSE06": "0.67 -0.67 -0.33"}, {"nucleus": "⁷³Ge", "count": 6, "place_Å": "-4.19 4.19 1.36", "from_the_nearest_atom_with_the_most_spin_Å": 3.83, "neighbours": "4 Si at 2.40 Å", "spin_on_each_atom": {"HSE06": 0.033, "DD-PBE0": 0.032, "r²SCAN": 0.033, "PBEsol": 0.031, "PBEsol on the mesh": 0.03}, "spin_in_its_sphere_in_HSE06": {"s": 0.002, "p": 0.019, "d": 0.001}, "isotropic_a_MHz": {"HSE06": -3.57, "DD-PBE0": -3.3, "r²SCAN": -4.14, "PBEsol": -3.44, "PBEsol on the mesh": -4.48}, "axial_b_MHz": {"HSE06": -1.09, "DD-PBE0": -1.02, "r²SCAN": -1.07, "PBEsol": -0.94, "PBEsol on the mesh": -0.87}, "principal_values_in_HSE06_MHz": [-5.75, -2.54, -2.42], "axis_of_b_in_HSE06": "0.61 -0.61 -0.50"}, {"nucleus": "²⁹Si", "count": 4, "place_Å": "-5.57 0.01 5.52", "from_the_nearest_atom_with_the_most_spin_Å": 5.97, "neighbours": "4 Ge at 2.40 Å", "spin_on_each_atom": {"HSE06": 0.016, "DD-PBE0": 0.016, "r²SCAN": 0.016, "PBEsol": 0.016, "PBEsol on the mesh": 0.015}, "spin_in_its_sphere_in_HSE06": {"s": 0.001, "p": 0.006}, "isotropic_a_MHz": {"HSE06": -3.56, "DD-PBE0": -3.56, "r²SCAN": -4.78, "PBEsol": -4.04, "PBEsol on the mesh": -6.12}, "axial_b_MHz": {"HSE06": -1.08, "DD-PBE0": -1.1, "r²SCAN": -1.1, "PBEsol": -1.07, "PBEsol on the mesh": -0.73}, "principal_values_in_HSE06_MHz": [-5.72, -2.55, -2.4], "axis_of_b_in_HSE06": "-0.64 -0.34 0.69"}, {"nucleus": "²⁹Si", "count": 2, "caution": "Some of these results are doubtful; see the notes after them.", "place_Å": "2.79 -2.79 -0.03", "from_the_nearest_atom_with_the_most_spin_Å": 2.38, "neighbours": "4 Ge at 2.38 to 2.40 Å", "spin_on_each_atom": {"HSE06": 0.038, "DD-PBE0": 0.039, "r²SCAN": 0.036, "PBEsol": 0.04, "PBEsol on the mesh": 0.039}, "spin_in_its_sphere_in_HSE06": {"s": 0.001, "p": 0.01, "d": 0.004}, "isotropic_a_MHz": {"HSE06": -1.6, "DD-PBE0": -2.12, "r²SCAN": -4.65, "PBEsol": -2.99, "PBEsol on the mesh": -6.63}, "axial_b_MHz": {"HSE06": -2.05, "DD-PBE0": -2.01, "r²SCAN": -1.98, "PBEsol": -1.88, "PBEsol on the mesh": -1.78}, "principal_values_in_HSE06_MHz": [-5.71, 0.48, 0.43], "axis_of_b_in_HSE06": "0.65 -0.65 -0.39", "notes_on_the_results": {"caution": ["Between the one k-point and the mesh, PBEsol differs by over a third in this shell's largest hyperfine coupling, so every method is rough there."]}}], "agreement_between_methods": {"about": "Each is against HSE06. The overlap is 1 − Σ|s − s′|/Σ(|s| + |s′|) over all atoms, and is 1 where their spins are the same. The counts and the mean are over the shells above that have a principal value of 5 MHz or more in HSE06, and the mean is of the changes' sizes, in the principal value whose axis lies nearest to that of HSE06's largest.", "DD-PBE0": {"overlap_of_the_atoms'_spins": 0.92, "shells_with_the_same_sign_of_a": "8 of 8", "same_strongest_shell": true, "mean_change_in_the_largest_principal_value_percent": 11}, "r²SCAN": {"overlap_of_the_atoms'_spins": 0.95, "shells_with_the_same_sign_of_a": "8 of 8", "same_strongest_shell": true, "mean_change_in_the_largest_principal_value_percent": 19}, "PBEsol": {"overlap_of_the_atoms'_spins": 0.85, "shells_with_the_same_sign_of_a": "8 of 8", "same_strongest_shell": true, "mean_change_in_the_largest_principal_value_percent": 21}}, "host_crystal": {"space_group": "F-43m", "primitive_cell_Å": ["2.7734 -2.7734 0.0000", "-2.7734 0.0000 -2.7734", "2.7734 2.7734 0.0000"], "supercell_matrix": [[3, 6, 3], [3, 0, 3], [3, 0, -3]], "nearest_image_Å": 16.6}, "run_times": ["a rough start in PBEsol or PBEsol+U, an HSE06 relaxation, and the couplings in HSE06 and then in the three other methods, and in PBEsol on a mesh, in VASP (216 atoms): 8,252 s on 32 vCPUs (Intel Xeon).", "a rough start in PBEsol or PBEsol+U and an HSE06 relaxation of the other state, in VASP (216 atoms): 7,134 s on 32 vCPUs (Intel Xeon)."]}